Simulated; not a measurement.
{"formula": "BeGeCl4", "space_group": "Cmcm", "property": "refractive index and optical absorption", "method": {"name": "r²SCAN+rVV10 by independent particles, moved to HSE06's gap, without excitons, local fields, phonons or spin–orbit coupling", "program": "dft", "known_error": "In our tests on 54 crystals with direct gaps over 1.2 eV, it missed the refractive index measured below the gap by 3% on average, while Abbe numbers were about a quarter too high, and absorption near the edge was often only half the measured."}, "notes": ["Local fields would lower the index and the absorption most for light polarised perpendicular to its layers. In our tests on four layered semiconductors, that index less the one within the layers was 0.2 to 0.6 too high, so a large birefringence may be half the real one, and a small one many times too small or of the wrong sign.", "The onsets rest on HSE06's gap, which is too narrow in such halides, and leave out excitons, which lower a real edge and so take back part of that error. In our tests on five, that gap lay from 1.5 eV under the measured edge of absorption to 0.3 above it.", "Coordinates of k are in the reciprocal axes of the conventional cell.", "The remaining notes are on the crystal's structure and ground state.", "The gap of a halide in r²SCAN+rVV10 is typically 25 to 35% too narrow, by our tests."], "values": {"refractive_index_at_long_wavelengths": 1.92, "electronic_permittivity": 3.67, "refractive_index_at_589_nm": 1.97, "refractive_index_at_589_nm_by_polarisation": {"along a": 2.06, "along b": 1.94, "along c": 1.91}, "birefringence_at_long_wavelengths": 0.123, "birefringence_at_589_nm": 0.15, "abbe_number": 24, "onset_of_direct_absorption_at_1_per_μm_eV": 4.96, "onset_above_band_gap_eV": 0.05, "onset_of_direct_absorption_at_10_per_μm_eV": 4.98, "direct_absorption_at_589_nm_per_μm": 0, "efficiency_of_an_ideal_solar_cell_0.5_μm_thick_by_direct_absorption_percent": 0.0}, "structure": {"cell": {"a": 8.456, "b": 7.584, "c": 8.973}, "sites": [["Be", "4c", 0, 0.1104, 0.25], ["Ge", "4c", 0, 0.5225, 0.25], ["Cl", "8f", 0, 0.2854, 0.0713], ["Cl", "8g", 0.1882, 0.9562, 0.25]], "relaxed_in": "r²SCAN+rVV10", "starting_structure": "a calculated one from the Alexandria database"}, "ground_state": {"method": "r²SCAN+rVV10", "program": "dft", "energy_above_hull_meV_per_atom": 61, "magnetic_order": "none"}, "notes_on_the_results": {"notes": ["Every transition is moved up by 0.69 eV, which makes the least direct gap 4.96 eV, as in HSE06. The band gap in HSE06 is 4.91 eV, and without phonons nothing is absorbed between the two.", "The transition across r²SCAN+rVV10's least direct gap, at a point near k = (0.58, 0, 0), is allowed: its Kane energy 2|p|²/m is 4.34 eV, as a mean over polarisations (13 along a, 0.00 along b and 0.00 along c).", "The polarisations' onsets lie close together: their spread, from where one reaches 1 per μm to where all do, is 0.05 eV.", "Up to 12 eV, the mean ε₂, smoothed by 0.1 eV, has peaks of 4.6 at 5.4 eV, 4.3 at 6.3 eV, 4.2 at 7.3 eV and 2.3 at 8.6 eV."]}, "run_times": {"this_property": ["HSE06 single point with band energies (12 atoms, 32 k-points, bands at 4 k-points): 16 s on 16 vCPUs (Intel Xeon).", "r²SCAN+rVV10 single point with independent-particle optics (12 atoms, 72 k-points, 36-point k-mesh for the optics, 98 bands, k·p interpolation between the k-points): 50 s on 4 vCPUs (Intel Xeon).", "r²SCAN+rVV10 single point with independent-particle optics (12 atoms, 72 k-points, 1 k-point for the optics, 28 empty bands): 28 s on 4 vCPUs (Intel Xeon).", "Together these used 9.5 vCPU-minutes."]}}